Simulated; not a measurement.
{"formula": "Mn4Co8GeSi3", "space_group": "R-3m", "property": "Bader charges", "method": {"name": "r²SCAN, with Bader's analysis of the density", "program": "our DFT code", "known_error": "In our tests on over 100 crystals, our DFT code's and VASP's mean charges of an element differed by 0.01 e in the median, and by about 0.3 e at most, in perchlorates, where our DFT code's match a calculation with all the electrons."}, "notes": ["Sites are numbered by element in the order of the structure's list, and are given only where an element's atoms differ by 0.05 e or more.", "A Bader charge is not an oxidation state: in a salt it's usually smaller, and in an alloy it also counts how the atoms share the space.", "Our own script averages the atoms' charges, and gives any maximum of the density on a bond between two like atoms of a non-metal or metalloid to those atoms.", "Electrons between the atoms, as in an electride, count as an atom's unless the density has a maximum there.", "The remaining notes are on the crystal's structure and ground state.", "r²SCAN puts the magnetic metals Cr, Fe and Co too low in energy beside many of their compounds, so one that has been made can seem unstable, most of all where that element is among its competing phases.", "r²SCAN can give a metal moments that are too large, or that the real one lacks, and can choose the wrong order."], "values": {"mean_charges_e": {"Mn": 0.61, "Co": -0.35, "Ge": -0.08, "Si": 0.13}, "charges_of_unlike_sites_e": {"Co1": -0.35, "Co2": -0.37, "Co3": -0.3, "Co4": -0.37}, "mean_basin_volumes_Å3": {"Mn": 9.6, "Co": 11.3, "Ge": 13.0, "Si": 11.7}}, "structure": {"cell": {"a": 3.966, "c": 38.876}, "sites": [["Mn", "6c", 0, 0, 0.1254], ["Mn", "6c", 0, 0, 0.3757], ["Co", "6c", 0, 0, 0.0638], ["Co", "6c", 0, 0, 0.1874], ["Co", "6c", 0, 0, 0.3116], ["Co", "6c", 0, 0, 0.438], ["Ge", "3a", 0, 0, 0], ["Si", "3b", 0, 0, 0.5], ["Si", "6c", 0, 0, 0.2495]], "relaxed_in": "r²SCAN", "starting_structure": "a guess, made by putting other elements into another crystal's structure, and relaxing or resizing it with learned potentials"}, "ground_state": {"method": "r²SCAN", "program": "our DFT code", "energy_above_hull_meV_per_atom": 1, "magnetic_order": "ferromagnetic"}, "run_times": {"this_property": ["Our DFT code, r²SCAN single point with Bader charges (16 atoms, 1,352 k-points, spin-polarised): 90 s on 16 vCPUs (AMD EPYC)."]}}